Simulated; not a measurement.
{"formula": "NaCaRhH6", "space_group": "F-43m", "property": "spin–orbit splittings at the band edges", "method": {"name": "r²SCAN with spin–orbit coupling", "program": "dft", "known_error": "In our tests on 11 semiconductors with no atom heavier than tellurium, r²SCAN's split-off energies were typically 5% under the measured ones (in Carrier and Wei, arXiv:cond-mat/0403409), while its gaps are usually too narrow, and its spin splittings have had only one test against measurement (Sakano et al., arXiv:1205.3005)."}, "notes": ["The bands, and so the gap, were made self-consistent with spin–orbit coupling, with no atom moved.", "Coordinates of k are in the reciprocal axes of the conventional cell.", "The remaining notes are on the crystal's structure and ground state.", "The gap in r²SCAN is typically 20 to 30% too narrow, by our tests."], "structure": {"cell": {"a": 7.16}, "sites": [["Na", "4a", 0, 0, 0], ["Ca", "4b", 0.5, 0.5, 0.5], ["Rh", "4c", 0.25, 0.25, 0.25], ["H", "24g", 0.0193, 0.25, 0.25]], "relaxed_in": "r²SCAN", "starting_structure": "a calculated one, made by putting other elements into a structure from the Materials Project or the Crystallography Open Database and relaxing it with the learned potential PET-OMat"}, "values": {"r²SCAN_gap_without_the_coupling_eV": 3.49, "r²SCAN_gap_with_the_coupling_eV": 3.43, "valence_top_at": "near k = (0.63, 0.38, 0.37)", "conduction_bottom_at": "X", "valence_spin_splitting_meV": 25, "valence_spin_splitting_coefficient_α_eV_Å": "under 0.05", "conduction_spin_splitting_meV": 0, "conduction_spin_splitting_coefficient_α_eV_Å": "under 0.05"}, "ground_state": {"method": "r²SCAN", "program": "dft", "energy_above_hull_meV_per_atom": 0, "magnetic_order": "none"}, "notes_on_the_results": {"notes": ["Without the coupling, neither edge is a threefold level that lies clear of the other bands, so no split-off energy is given.", "Spins at the valence edge: the band's two branches lie 25 meV apart. The edge lies 0.190 Å⁻¹ from L, where time reversal makes them meet, and 5.5 meV higher than the band there. Near L they have no splitting that is linear in k, or one with a coefficient under 0.05 eV Å. The fit gives about 0.027, which is too small to be resolved here.", "Spins at the conduction edge: the band's two branches lie within 1 meV of each other. Near X they have no splitting that is linear in k, or one with a coefficient under 0.05 eV Å. The fit gives about 0.044, which is too small to be resolved here."]}, "run_times": {"this_property": ["r²SCAN+SOC single point with band energies (9 atoms, 5×5×5 k-mesh, with a search for the band edges over many further k-points): 7 s on 16 vCPUs (AMD EPYC)."]}}